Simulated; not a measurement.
{"material": "amorphous SiO₂/largely crystalline HfO₂ with an oxide layer of 75% Ti and 25% Ta", "family": "dipole layers between amorphous silica and largely crystalline hafnia", "design": {"dopant": "Ti", "codopant": "Ta", "share": 25}, "added_cations_1e14_per_cm2": {"Ta": 1.81, "Ti": 5.44}, "method": "Learned potentials made this structure. NEP89 quenched the two films, and PET-MAD relaxed them, and then, with every mass set to 25 u, melted the middle of the stack at 5000 K, held it at 3200 K for 4.5 ps, cooled it to 1400 K in 9 ps and then to 100 K, and relaxed it. r²SCAN at 500 eV (PAW, Γ point, dipole correction) then relaxed it for up to 12 steps, towards 0.12 eV/Å. Atoms tagged 0 stayed where the potentials put them, and those tagged 2 moved as one body. The undoped stacks' and crystalline oxides' values were calculated beforehand in the DFT code, with the same PAW files. A threshold shift is the vacuum step of a blank, which is the same stack with a layer of HfO₂, less this stack's.", "check_against_measurements": "This method missed its check: for six elements, differences between mean shifts were 0.32 V off, where 0.25 was allowed and predicting no change gives 0.44. That supports a large change's direction, and not its size. The other quantities are unchecked. Measured with Ti alone, in other stacks: about +0.25 V for 1 nm of its oxide (Maeng et al., Applied Physics Letters 96, 082905, 2010).", "limits": "There is no silicon channel, gate metal or fixed charge, and the layer was put at the interface by hand. The potentials have no explicit long-range electrostatics. PET-MAD's energies favour large dipoles more than r²SCAN's do, so it probably exaggerates differences between layers. The slab's free faces can set its gap. The melt's height is fixed by an assumed volume for each oxide, which the added thickness mostly repeats.", "note": "This is one small glass. Its step scatters from glass to glass by 0.6 to 1.2 V, depending on the layer, so only the mean of many is a prediction. A state's shares are as the DFT code divides it among the atoms, and another division would give other shares.", "zero_of_the_shifts": "The blank only adds HfO₂ to HfO₂, which should shift nothing, yet its vacuum step lies 0.26 ± 0.05 V from that of the stack with no layer, for an unknown cause. So the zero of these shifts is unsure by about that much, and those from the blank were mostly more negative than the measured ones.", "threshold_shift_of_all_cells_V": {"mean": -0.002, "standard_error": 0.066, "cells": 128, "mean_from_the_stack_with_no_layer": 0.263}, "r2SCAN": {"vacuum_step_hafnia_less_silica_eV": -1.849, "slab_gap_eV": 3.059, "highest_filled_state_shares": {"O": 0.94, "Si": 0.01, "Hf": 0.02, "Ti": 0.03, "Ta": 0.0}, "lowest_empty_state_shares": {"O": 0.18, "Si": 0.0, "Hf": 0.01, "Ti": 0.78, "Ta": 0.03}, "threshold_shift_V": -0.074, "largest_force_left_eV_per_angstrom": 0.67, "dopants": {"Ta": {"effective_coordination_number": 4.57, "oxygen_bond_angstrom": 1.907, "share_of_its_oxygens_on_Si": 0.2, "share_of_its_oxygens_on_Hf": 0.5}, "Ti": {"effective_coordination_number": 3.94, "oxygen_bond_angstrom": 1.853, "share_of_its_oxygens_on_Si": 0.21, "share_of_its_oxygens_on_Hf": 0.37}}, "Si_O_Si_bridges": 45, "oxygens_on_one_Si": 6, "O_O_bonds": 0}, "structure_from_the_learned_potentials": {"cell_angstrom": [10.5, 10.5, 29.0], "elements": "O O O O O Si O Si O O O O Si O Si O Si O Si O O O O Si O Si Si Si O Si O O O Si O Si Si O Si Si O O Si O O Si O Si O O O O O O O Si Si O O O O Si O O O O O O Si O O Si O O O O Hf O Hf Hf Hf Hf O O O O O O O Hf O O O O O O Hf O Hf Hf O O O O O O Hf O O O O Hf O Hf O O O Hf O Hf O O O O Hf O O O O O Hf Hf Hf O O Hf Hf O O Hf O Hf Hf Hf O O O Ti Ti Ta O O O Ti O O O Ta O Ti O O O O O Ti Ti O O", "tags": "1110100010101001100111111110100100011111110100100011001110100000010000101121112222212122212111212212111121221121212122222211221222121111121121121111111111111111111111111", "positions_angstrom": [[3.752, 1.867, 9.918], [2.575, 7.774, 9.881], [7.953, 5.447, 11.83], [7.817, 4.798, 7.925], [7.408, 2.51, 13.744], [1.522, 1.25, 6.175], [5.402, 3.393, 7.668], [4.64, 0.647, 6.306], [6.108, 9.862, 12.83], [2.52, 8.545, 5.355], [4.347, 4.649, 9.722], [1.077, 5.396, 6.655], [5.068, 0.965, 9.467], [9.558, 6.74, 7.886], [8.636, 4.002, 6.769], [9.209, 1.231, 9.171], [2.826, 7.509, 11.462], [3.071, 0.876, 6.06], [10.462, 2.067, 8.528], [3.944, 8.519, 12.062], [3.949, 0.614, 12.655], [7.719, 6.886, 9.659], [1.734, 0.597, 11.416], [1.669, 8.432, 13.904], [1.931, 2.149, 13.552], [2.349, 0.745, 12.895], [4.758, 9.898, 11.974], [1.106, 8.886, 6.072], [8.195, 2.945, 10.864], [4.436, 5.568, 5.673], [0.708, 10.421, 5.612], [1.039, 2.326, 9.764], [4.964, 9.688, 5.672], [10.241, 6.297, 6.467], [1.336, 2.779, 5.569], [7.679, 9.671, 12.528], [4.652, 5.258, 11.213], [8.162, 0.247, 11.397], [2.241, 1.187, 9.988], [8.041, 1.453, 10.302], [3.262, 5.97, 11.665], [9.557, 4.968, 9.895], [2.011, 4.146, 6.201], [6.545, 1.552, 9.702], [1.316, 8.785, 7.698], [4.153, 4.334, 8.153], [9.928, 3.846, 12.455], [5.995, 3.208, 6.144], [0.04, 7.7, 5.689], [4.352, 5.691, 7.294], [1.543, 7.786, 12.413], [9.003, 0.072, 16.339], [7.597, 3.036, 6.038], [9.241, 5.176, 5.8], [2.612, 10.3, 9.177], [8.964, 4.298, 11.263], [7.292, 6.791, 11.223], [9.753, 3.099, 7.51], [5.477, 6.691, 16.283], [5.626, 4.54, 5.279], [3.855, 8.33, 7.593], [4.02, 8.399, 5.964], [4.667, 7.1, 5.228], [5.421, 1.825, 5.54], [1.115, 1.322, 7.72], [5.058, 10.125, 10.396], [2.792, 3.655, 7.554], [5.012, 0.698, 7.89], [2.661, 8.774, 8.616], [3.067, 4.83, 5.159], [5.18, 4.17, 12.293], [8.626, 5.834, 8.855], [3.948, 0.321, 18.073], [7.519, 2.828, 18.111], [2.233, 2.046, 23.839], [5.818, 3.008, 19.967], [3.94, 9.526, 19.639], [5.64, 8.338, 19.956], [7.483, 8.444, 23.412], [2.231, 5.858, 22.317], [0.482, 8.445, 23.415], [0.483, 3.193, 23.414], [7.483, 6.971, 22.024], [9.269, 0.405, 20.151], [0.482, 9.695, 21.83], [10.11, 8.277, 17.295], [0.483, 1.722, 22.025], [5.734, 7.299, 23.838], [0.483, 4.445, 21.832], [5.654, 6.901, 18.463], [9.23, 9.738, 23.786], [2.039, 6.008, 16.643], [9.081, 5.583, 20.115], [4.035, 5.503, 18.269], [9.232, 2.046, 23.838], [0.058, 3.328, 17.88], [3.983, 8.444, 23.416], [7.482, 1.721, 22.024], [5.829, 1.576, 18.308], [5.732, 5.857, 22.316], [2.128, 2.861, 16.473], [2.35, 5.547, 20.245], [3.926, 8.024, 18.123], [5.788, 5.575, 20.126], [2.232, 7.297, 23.841], [9.364, 8.366, 19.841], [5.731, 0.608, 22.314], [9.232, 7.297, 23.84], [5.645, 0.341, 20.089], [1.984, 8.376, 19.659], [3.98, 4.443, 21.833], [0.46, 9.71, 19.713], [7.482, 9.694, 21.829], [2.4, 6.712, 18.612], [3.98, 9.694, 21.831], [2.143, 3.096, 19.64], [2.23, 9.739, 23.789], [2.232, 0.608, 22.315], [0.483, 6.972, 22.025], [9.232, 0.609, 22.313], [5.732, 2.048, 23.839], [5.732, 4.489, 23.791], [7.521, 0.319, 18.385], [4.182, 2.799, 18.138], [7.482, 3.193, 23.415], [3.982, 1.721, 22.026], [0.554, 4.258, 14.847], [3.982, 6.97, 22.028], [7.48, 4.444, 21.831], [2.229, 4.488, 23.791], [7.465, 4.16, 19.662], [9.233, 5.858, 22.316], [7.45, 9.413, 19.752], [9.246, 3.003, 19.957], [0.223, 8.224, 14.604], [2.423, 1.688, 18.2], [4.085, 4.105, 19.716], [9.232, 4.487, 23.788], [2.281, 0.376, 20.15], [9.157, 1.59, 18.36], [5.733, 9.739, 23.788], [0.396, 4.192, 19.802], [9.08, 6.87, 18.437], [3.982, 3.193, 23.416], [9.095, 2.499, 15.622], [9.411, 5.636, 16.657], [4.362, 2.516, 14.603], [9.248, 3.69, 14.164], [2.719, 3.228, 14.789], [0.523, 4.709, 16.637], [6.44, 1.292, 16.213], [7.91, 7.578, 15.574], [8.377, 9.992, 13.979], [7.848, 1.193, 15.194], [2.906, 7.769, 14.749], [1.858, 10.038, 13.846], [8.376, 5.152, 14.48], [9.286, 8.817, 15.677], [5.7, 6.518, 11.196], [3.685, 6.399, 15.66], [7.314, 5.54, 17.961], [3.448, 4.994, 14.645], [6.164, 4.5, 15.272], [7.403, 8.014, 18.252], [0.516, 5.818, 18.548], [5.769, 3.421, 13.898], [7.31, 5.77, 15.926], [0.567, 0.635, 18.212], [7.806, 8.123, 12.003]]}, "structure_after_r2SCAN": {"cell_angstrom": [10.5, 10.5, 29.0], "elements": "O O O O O Si O Si O O O O Si O Si O Si O Si O O O O Si O Si Si Si O Si O O O Si O Si Si O Si Si O O Si O O Si O Si O O O O O O O Si Si O O O O Si O O O O O O Si O O Si O O O O Hf O Hf Hf Hf Hf O O O O O O O Hf O O O O O O Hf O Hf Hf O O O O O O Hf O O O O Hf O Hf O O O Hf O Hf O O O O Hf O O O O O Hf Hf Hf O O Hf Hf O O Hf O Hf Hf Hf O O O Ti Ti Ta O O O Ti O O O Ta O Ti O O O O O Ti Ti O O", "tags": "1110100010101001100111111110100100011111110100100011001110100000010000101121112222212122212111212212111121221121212122222211221222121111121121121111111111111111111111111", "positions_angstrom": [[3.724, 1.963, 9.826], [2.572, 7.79, 9.883], [7.667, 5.396, 11.768], [7.817, 4.798, 7.925], [7.355, 2.878, 14.197], [1.522, 1.25, 6.175], [5.402, 3.393, 7.668], [4.64, 0.647, 6.306], [6.165, 9.91, 12.876], [2.52, 8.545, 5.355], [4.212, 4.647, 9.728], [1.077, 5.396, 6.655], [5.072, 1.086, 9.452], [9.558, 6.74, 7.886], [8.636, 4.002, 6.769], [9.177, 1.253, 9.11], [2.787, 7.616, 11.48], [3.071, 0.876, 6.06], [10.462, 2.067, 8.528], [3.952, 8.602, 12.031], [3.915, 0.606, 12.928], [7.586, 6.834, 9.542], [1.846, 0.732, 11.457], [1.514, 8.599, 13.879], [1.901, 2.309, 13.625], [2.303, 0.881, 12.99], [4.757, 10.003, 12.087], [1.106, 8.886, 6.072], [8.346, 2.852, 11.019], [4.436, 5.568, 5.673], [0.708, 10.421, 5.612], [1.011, 2.33, 9.769], [4.964, 9.688, 5.672], [10.241, 6.297, 6.467], [1.336, 2.779, 5.569], [7.659, 9.608, 12.29], [4.475, 5.316, 11.184], [7.998, 0.163, 11.123], [2.255, 1.225, 9.972], [8.008, 1.493, 10.222], [3.125, 6.048, 11.712], [9.482, 5.013, 10.005], [2.011, 4.146, 6.201], [6.522, 1.777, 9.637], [1.316, 8.785, 7.698], [4.153, 4.334, 8.153], [9.711, 4.145, 12.748], [5.995, 3.208, 6.144], [0.04, 7.7, 5.689], [4.352, 5.691, 7.294], [1.481, 7.97, 12.379], [8.199, 0.241, 15.787], [7.597, 3.036, 6.038], [9.241, 5.176, 5.8], [2.608, 10.304, 9.205], [8.859, 4.344, 11.375], [7.091, 6.747, 11.072], [9.753, 3.099, 7.51], [5.263, 7.351, 16.494], [5.626, 4.54, 5.279], [3.855, 8.33, 7.593], [4.02, 8.399, 5.964], [4.667, 7.1, 5.228], [5.421, 1.825, 5.54], [1.115, 1.322, 7.72], [5.057, 10.363, 10.528], [2.792, 3.655, 7.554], [5.012, 0.698, 7.89], [2.661, 8.774, 8.616], [3.067, 4.83, 5.159], [5.038, 4.293, 12.296], [8.626, 5.834, 8.855], [3.817, 1.402, 18.417], [7.303, 3.977, 18.398], [2.091, 3.209, 24.054], [5.637, 4.174, 20.258], [3.808, 10.569, 19.871], [5.533, 9.472, 20.147], [7.34, 9.607, 23.627], [2.089, 7.02, 22.532], [0.34, 9.608, 23.63], [0.341, 4.356, 23.629], [7.341, 8.134, 22.239], [9.071, 1.538, 20.396], [0.34, 10.858, 22.045], [9.791, 8.997, 17.055], [0.341, 2.885, 22.239], [5.591, 8.462, 24.053], [0.341, 5.608, 22.047], [5.506, 7.989, 18.671], [9.088, 10.901, 24.0], [2.015, 6.853, 16.773], [8.956, 6.756, 20.298], [3.865, 6.618, 18.589], [9.089, 3.209, 24.053], [0.276, 4.426, 18.025], [3.841, 9.606, 23.63], [7.339, 2.884, 22.239], [5.64, 2.717, 18.63], [5.59, 7.02, 22.531], [2.194, 2.95, 16.499], [2.101, 6.78, 20.438], [3.815, 9.123, 18.336], [5.671, 6.74, 20.365], [2.09, 8.46, 24.055], [9.276, 9.527, 19.81], [5.589, 1.771, 22.529], [9.09, 8.46, 24.055], [5.633, 1.452, 20.302], [1.822, 9.534, 19.752], [3.838, 5.606, 22.048], [0.301, 10.866, 19.971], [7.34, 10.857, 22.043], [2.252, 7.835, 18.716], [3.838, 10.856, 22.046], [1.996, 4.236, 19.966], [2.088, 10.902, 24.003], [2.089, 1.771, 22.53], [0.34, 8.135, 22.24], [9.09, 1.772, 22.528], [5.59, 3.211, 24.054], [5.589, 5.652, 24.005], [7.533, 1.419, 18.391], [3.973, 3.91, 18.409], [7.34, 4.356, 23.63], [3.84, 2.884, 22.24], [0.344, 4.672, 15.237], [3.84, 8.133, 22.243], [7.338, 5.607, 22.046], [2.087, 5.651, 24.006], [7.304, 5.33, 19.916], [9.09, 7.021, 22.53], [7.35, 10.585, 19.88], [9.174, 4.213, 20.061], [0.18, 8.183, 14.694], [2.265, 2.713, 18.522], [3.895, 5.21, 19.985], [9.09, 5.65, 24.003], [2.127, 1.51, 20.385], [9.04, 2.823, 18.538], [5.59, 10.902, 24.002], [0.306, 5.429, 19.985], [8.894, 7.976, 18.499], [3.84, 4.356, 23.631], [8.866, 2.964, 16.4], [9.116, 6.399, 16.812], [4.322, 2.943, 14.614], [9.119, 4.053, 14.497], [2.562, 3.483, 14.881], [0.339, 5.784, 16.716], [5.916, 2.341, 16.626], [7.557, 7.953, 15.333], [8.783, 9.719, 13.432], [7.43, 1.922, 15.841], [2.895, 8.095, 14.627], [1.569, 10.217, 13.852], [8.183, 5.437, 14.755], [9.003, 9.114, 15.281], [5.504, 6.559, 11.03], [3.597, 6.796, 15.639], [7.102, 6.602, 18.15], [3.064, 5.305, 14.824], [5.759, 5.307, 15.174], [7.22, 9.126, 18.408], [0.352, 6.966, 18.601], [5.659, 3.888, 14.001], [6.962, 6.407, 16.112], [0.354, 1.729, 18.455], [7.608, 8.073, 11.791]]}, "run_times": ["melt and quench of 2 cells with the learned potential PET-MAD, 64 runs (169 atoms): 2,321 to 8,262 s each on 4 vCPUs (AMD EPYC, Intel Xeon).", "r²SCAN relaxation, 128 runs (169 atoms): 108 to 1,834 s each on 16 vCPUs (AMD EPYC, Intel Xeon).", "HSE06 single point, 4 runs (169 atoms): 456 to 996 s each on 16 vCPUs (AMD EPYC, Intel Xeon)."]}